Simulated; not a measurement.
{"series": "The residual resistivity of CoSi2 (fluorite) with In on sites of Si", "what_changes": "their number", "about": "These values are gathered from the members' own records, and the series may have further members that aren't given here. A pair of members is compared in the methods that have both. The methods disagree on it if two put it in opposite orders, each by more than any stated margin, and it's otherwise too close to tell if one is within that margin. Signs are counted likewise. A percentage is null where the mean size is within the margin. Agreement between methods doesn't show that they're right.", "quantities": [{"quantity": "the residual resistivity, in µΩ·cm", "methods_and_checks": ["The Kubo–Greenwood formula on plane-wave DFT in VASP, with our own extrapolation from an added scattering rate η to none, in three random supercells of about 200 sites, with their atoms at rest after relaxations by a learned potential and then PBEsol. The cells' scatter leaves a value unsure by several per cent or more, in all the methods alike, so close members' order is unsure. We didn't calculate whether a crystal would hold so much disorder. We compared about 680 of our results with about 3 defects for each 100 sites, in PBEsol, with the dilute limit by another method and program, which they needn't match exactly. In hosts with ample carriers, about 530 defects with no spin gave a median of 0.99 times that limit, with four fifths between 0.78 and 1.22 times, and all between 0.3 and 2.5. Another 70 weak scatterers, whose limit is under 5 µΩ·cm, gave 0.8 to 2.3 times, and 34 that were run with spin 0.2 to 1.9. In semimetals and other hosts with few carriers, 46 gave 0.1 to 3.3 times. That leaves out the cases that we call unresolved and ten whose guests lay in another place, and no larger amount was compared. The functionals share these errors, so their spread is no bound on them. This method narrowly passed its lab check on crystals. r²SCAN (or PBEsol, for three with moments) was off by a factor of 1.32 on average, where our limit for passing is 1.35, against the measured residual resistivities of 21 crystals with 2 to 26% of vacancies or solutes. It gave 0.6 to 1.3 times the measured value, but 3.5 times for one nitride whose perfect crystal is unstable. It put in the right order all ten pairs that differ only in amount, and whose measured values differ by over 20%. None had interstitials or exchanged atoms, and none was of NiAl, TiN, Ru, Mo, Rh or Ir."], "members": [{"member": "2.9 for each 100 of all its sites, which is 4% of its Si sites", "r²SCAN": 10.6, "PBEsol": 10.5, "LDA": 10.4}, {"member": "12.1 for each 100 of all its sites, which is 18% of its Si sites", "r²SCAN": 81.6, "PBEsol": 77.2, "LDA": 76.0}], "agreement": {"margin": 2.0, "all methods": {"on_each_member's_sign": {"agree": 2, "disagree": 0}, "on_each_pair's_order": {"agree": 1, "disagree": 0}}, "PBEsol against r²SCAN": {"on_each_member's_sign": {"agree": 2, "disagree": 0}, "on_each_pair's_order": {"agree": 1, "disagree": 0}, "mean_difference": -2.25, "mean_absolute_difference_as_percent_of_the_mean_size": 4.9, "mean_absolute_difference_in_changes_between_members_as_percent_of_their_mean_size": 6.1}, "LDA against r²SCAN": {"on_each_member's_sign": {"agree": 2, "disagree": 0}, "on_each_pair's_order": {"agree": 1, "disagree": 0}, "mean_difference": -2.9, "mean_absolute_difference_as_percent_of_the_mean_size": 6.3, "mean_absolute_difference_in_changes_between_members_as_percent_of_their_mean_size": 7.6}}}]}